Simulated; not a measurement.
{"formula": "KBa2Al2F11", "space_group": "I4/mmm", "property": "effective masses", "method": {"name": "r²SCAN without spin–orbit coupling or phonons, as the bare bands' conductivity masses, averaged over each edge's carriers at 300 K", "program": "The DFT code and BoltzTraP2 26.3.1", "known_error": "We have no test on bands as narrow as its holes', whose masses depend strongly on the functional, and whose real carriers often hop as small polarons, while in our tests the electrons' masses of 12 semiconductors were 8% off HSE06's."}, "notes": ["A carrier's mass is the harmonic mean over directions.", "The distance to the next band is the least at one k-point, among the states within 0.1 eV of the edge.", "Values are capped at 50 mₑ. A heavier mass is only rough, and the interpolation's noise can make it far too light.", "Coordinates of k are in the reciprocal axes of the conventional cell.", "The remaining notes are on the crystal's structure and ground state.", "The gap of a halide in r²SCAN is typically 25 to 35% too narrow, by our tests."], "values": {"electron_mass_mₑ": 0.61, "electron_masses_by_direction_mₑ": {"in the ab plane": 0.63, "along c": 0.59}, "electron_density_of_states_mass_mₑ": 0.6, "effective_density_of_conduction_states_at_300_K_per_cm3": 1.2e+19, "conduction_bottom_at": "Γ", "distance_to_the_next_conduction_band_eV": 0.62, "hole_mass_mₑ": 13, "hole_masses_by_direction_mₑ": {"in the ab plane": 8.8, "along c": "over 50"}, "hole_density_of_states_mass_mₑ": 14, "effective_density_of_valence_states_at_300_K_per_cm3": 1.3e+21, "valence_top_at": "zone-boundary point k = (0, 0, 1)", "distance_to_the_next_valence_band_eV": 0.0}, "structure": {"cell": {"a": 5.802, "c": 14.756}, "sites": [["K", "2a", 0, 0, 0], ["Ba", "4d", 0, 0.5, 0.25], ["Al", "4e", 0, 0, 0.38], ["F", "2b", 0, 0, 0.5], ["F", "4e", 0, 0, 0.255], ["F", "16m", 0.2199, 0.2199, 0.3738]], "relaxed_in": "r²SCAN", "starting_structure": "a calculated one, made by putting other elements into a structure from the Materials Project or the Crystallography Open Database and relaxing it with the learned potential PET-OMat"}, "ground_state": {"method": "r²SCAN", "program": "dft", "energy_above_hull_meV_per_atom": 16, "magnetic_order": "none"}, "notes_on_the_results": {"notes": ["The valence band comes within 0.02 eV of its top at Γ too.", "Holes, whose edge lies at the zone-boundary point k = (0, 0, 1): 8.75 mₑ in the ab plane and 140 along c, with a harmonic mean of 12.7. Their band comes within 0.02 eV of that edge at Γ, where the gap counts as direct. Their density-of-states mass, with all bands and valleys, is 13.9 mₑ. At the edge's own wavevector, the next band lies 0.04 eV lower. Among the states within 0.1 eV of the edge, that vertical distance falls to zero."]}, "run_times": {"this_property": ["r²SCAN single point with band energies, 3 runs (16 atoms, 32 k-points): from 9 s (bands at 1 k-point) to 19 s (bands at 51 k-points) on 4 vCPUs, summing to 43 s.", "r²SCAN single point with band energies, 3 runs (16 atoms, 32 k-points): from 12 s (bands at 125 k-points) to 21 s (bands at 320 k-points) on 16 vCPUs (AMD EPYC), summing to 51 s.", "BoltzTraP2, band interpolation and Boltzmann transport (16 atoms, 10 bands, 175 irreducible k-points): 8 s on 4 vCPUs (AMD EPYC).", "Together these used 17 vCPU-minutes."]}}